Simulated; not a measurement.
{"material": "β-AlIn₀.₅Ga₀.₅O₃/β-Al₀.₇₅Ga₁.₂₅O₃ on β-Ga₂O₃(001)", "family": "junctions of β-Ga₂O₃'s alloys", "design": {"substrate": "beta-Ga2O3", "face": "001", "first": "beta-AlIn0.5Ga0.5O3", "second": "beta-Al0.75Ga1.25O3"}, "junction": "β-AlIn₀.₅Ga₀.₅O₃/β-Al₀.₇₅Ga₁.₂₅O₃ on β-Ga₂O₃(001)", "structure": "β-gallia", "substrate": "β-Ga₂O₃", "face": "(001)", "method": {"program": "dft", "version": "0.2.0 for most permittivities and relaxations of superlattices", "settings": "PAW at 520 eV. Each layer is relaxed in r²SCAN as a strained bulk crystal. Its band edges are those of a dielectric-dependent hybrid, which is PBE0 with its share of exact exchange set once to the inverse of the layer's electronic permittivity in r²SCAN. r²SCAN adds the shifts from a finer k-mesh and from spin–orbit coupling. The potentials at the atoms of an r²SCAN superlattice line up the two layers, whose middles are held while the interfaces relax, and the barriers are the mean of its two interfaces'."}, "check_against_measurements": {"summary": "The barrier for electrons was compared with 10 measured junctions of β-(Al,Ga)₂O₃ on β-Ga₂O₃ (Bhuiyan et al., 2020, 2021 and 2023; Wakabayashi et al., 2018), each a valence offset from photoemission plus measured gaps, with up to 52% Al, which was rounded to eighths. Its mean error was 0.07 eV in a value and 0.12 eV in a change between two junctions, but nine of the ten come from one laboratory and are uncertain by 0.15 to 0.2 eV, and four are on (100), which isn't offered here since its calculated value depends by up to 0.2 eV on where the alloy's cell is cut. The barrier for holes, on which the type of alignment rests, failed its check, and the face's effect, alloys with In or more Al, other substrates and the gaps are unchecked.", "properties": {"barrier for electrons": {"bar": "met", "least_change_taken_as_resolved": "0.2 eV"}}, "failed": {"barrier for holes": "an error in a change of 0.133 eV, against a bar of 0.06 and 0.125 for predicting no change"}}, "warnings": "An alloy is one small ordered cell, the interfaces are undoped, and the atoms don't vibrate. Whether a layer could be grown, or would relax its strain, separate or take another structure, is untested.", "definitions": "The barrier for electrons is the second layer's conduction edge less the first's, and that for holes is the first's valence edge less the second's. Of the four methods, the last is the result, and the only one that the check against measurements speaks of. The substrate only sets the lattice in the plane. Strain is positive under tension, against a lattice that in an alloy is interpolated linearly between calculated ones.", "barriers_from_the_first_layer_into_the_second_eV": {"r²SCAN": {"electrons": 0.395, "holes": 0.12}, "HSE06": {"electrons": 0.449, "holes": 0.135}, "dielectric-dependent hybrid": {"electrons": 0.455, "holes": 0.117}, "that hybrid with spin–orbit coupling": {"electrons": 0.455, "holes": 0.116}}, "calculated_alignment": "straddling (type I)", "layers": [{"material": "β-AlIn₀.₅Ga₀.₅O₃", "is_an_ordered_model_of_an_alloy": true, "strains_along_the_cell_vectors_in_the_plane_percent": [-1.14, -0.95], "principal_strains_in_the_plane_percent": [-1.14, -0.95], "strain_along_the_growth_percent": 1.13, "mean_bonds_A": {"In–O": 2.129, "Al–O": 1.969, "Al–O in tetrahedra": 1.788, "Ga–O in tetrahedra": 1.828}, "electronic_permittivity_r2scan": 3.44, "share_of_exact_exchange": 0.291, "orbitals_of_the_edges_r2scan": {"valence": {"O 2s": 0.005, "O 2p": 0.97, "Al 3p": 0.017}, "conduction": {"O 2s": 0.266, "O 2p": 0.131, "In 5s": 0.24, "In 5p": 0.022, "Al 3s": 0.103, "Al 3p": 0.01, "Ga 4s": 0.226}}, "gap_eV": {"r²SCAN": 2.951, "HSE06": 4.009, "dielectric-dependent hybrid": 5.141, "that hybrid with spin–orbit coupling": 5.142}, "structure_before_relaxing_A": {"symbols": ["O", "O", "O", "O", "O", "O", "O", "O", "O", "O", "O", "O", "In", "Al", "In", "Al", "Al", "Ga", "Al", "Ga"], "cell": [[12.254, 0.0, 0.0], [0.0, 3.039, 0.0], [-1.312956, 0.0, 5.706573]], "positions": [[1.877485, 0.0, 0.627723], [8.004485, 1.5195, 0.627723], [5.740554, 0.0, 1.466589], [11.867554, 1.5195, 1.466589], [9.560296, 0.0, 2.493773], [3.433296, 1.5195, 2.493773], [1.380748, 0.0, 3.212801], [7.507748, 1.5195, 3.212801], [5.20049, 0.0, 4.239984], [-0.92651, 1.5195, 4.239984], [9.063559, 0.0, 5.07885], [2.936559, 1.5195, 5.07885], [7.675372, 0.0, 1.791864], [1.548372, 1.5195, 1.791864], [3.265672, 0.0, 3.914709], [9.392672, 1.5195, 3.914709], [10.881984, 0.0, 1.169848], [4.754984, 1.5195, 1.169848], [0.05906, 0.0, 4.536726], [6.18606, 1.5195, 4.536726]]}, "structure_after_relaxing_A": {"symbols": ["O", "O", "O", "O", "O", "O", "O", "O", "O", "O", "O", "O", "In", "Al", "In", "Al", "Al", "Ga", "Al", "Ga"], "cell": [[12.254, 0.0, 0.0], [0.0, 3.039, 0.0], [-1.274202, 0.0, 5.734666]], "positions": [[1.663922, -0.0, 0.563453], [8.173168, 1.5195, 0.578152], [5.643856, -0.0, 1.464739], [11.813107, 1.5195, 1.430918], [9.800312, 0.0, 2.618166], [3.24516, 1.5195, 2.285575], [1.179486, -0.0, 3.1165], [7.734638, 1.5195, 3.449091], [5.335942, 0.0, 4.269928], [-0.833309, 1.5195, 4.303749], [9.315875, 0.0, 5.171214], [2.806629, 1.5195, 5.156514], [7.74507, 0.0, 1.920277], [1.377198, 1.5195, 1.688292], [3.234727, -0.0, 3.814389], [9.602599, 1.5195, 4.046374], [10.94249, 0.0, 1.196602], [4.66826, 1.5195, 1.116928], [0.037307, -0.0, 4.538065], [6.311538, 1.5195, 4.617738]]}}, {"material": "β-Al₀.₇₅Ga₁.₂₅O₃", "is_an_ordered_model_of_an_alloy": true, "strains_along_the_cell_vectors_in_the_plane_percent": [1.39, 1.6], "principal_strains_in_the_plane_percent": [1.39, 1.6], "strain_along_the_growth_percent": -0.91, "mean_bonds_A": {"Al–O": 1.951, "Ga–O": 2.001, "Ga–O in tetrahedra": 1.852}, "electronic_permittivity_r2scan": 3.47, "share_of_exact_exchange": 0.288, "orbitals_of_the_edges_r2scan": {"valence": {"O 2p": 0.985, "Ga 3d": 0.01}, "conduction": {"O 2s": 0.305, "O 2p": 0.051, "Al 3s": 0.136, "Ga 4s": 0.499, "Ga 4p": 0.007}}, "gap_eV": {"r²SCAN": 3.466, "HSE06": 4.593, "dielectric-dependent hybrid": 5.713, "that hybrid with spin–orbit coupling": 5.714}, "structure_before_relaxing_A": {"symbols": ["O", "O", "O", "O", "O", "O", "O", "O", "O", "O", "O", "O", "Al", "Al", "Al", "Ga", "Ga", "Ga", "Ga", "Ga"], "cell": [[12.254, 0.0, 0.0], [0.0, 3.039, 0.0], [-1.366191, 0.0, 5.520521]], "positions": [[1.871629, 0.0, 0.607257], [7.998629, 1.5195, 0.607257], [5.726873, 0.0, 1.418774], [11.853873, 1.5195, 1.418774], [9.537033, 0.0, 2.412468], [3.410033, 1.5195, 2.412468], [1.350777, 0.0, 3.108053], [7.477777, 1.5195, 3.108053], [5.160936, 0.0, 4.101747], [-0.966064, 1.5195, 4.101747], [9.01618, 0.0, 4.913264], [2.88918, 1.5195, 4.913264], [7.658656, 0.0, 1.733444], [1.531656, 1.5195, 1.733444], [3.229153, 0.0, 3.787077], [9.356153, 1.5195, 3.787077], [10.871071, 0.0, 1.131707], [4.744071, 1.5195, 1.131707], [0.016738, 0.0, 4.388814], [6.143738, 1.5195, 4.388814]]}, "structure_after_relaxing_A": {"symbols": ["O", "O", "O", "O", "O", "O", "O", "O", "O", "O", "O", "O", "Al", "Al", "Al", "Ga", "Ga", "Ga", "Ga", "Ga"], "cell": [[12.254, 0.0, 0.0], [0.0, 3.039, 0.0], [-1.423292, 0.0, 5.519195]], "positions": [[1.825313, -0.0, 0.659228], [7.900598, 1.5195, 0.622212], [5.755457, 0.0, 1.426624], [11.926111, 1.5195, 1.457805], [9.458773, -0.0, 2.363012], [3.350921, 1.5195, 2.402538], [1.378149, 0.0, 3.118482], [7.427922, 1.5195, 3.07997], [5.038963, -0.0, 4.065921], [-1.004961, 1.5195, 4.092087], [8.993868, 0.0, 4.934544], [2.890735, 1.5195, 4.872104], [7.610368, -0.0, 1.720552], [1.530767, 1.5195, 1.757327], [3.196679, 0.0, 3.770167], [9.319588, 1.5195, 3.781582], [10.911313, 0.0, 1.178466], [4.745164, 1.5195, 1.137482], [-0.000288, 0.0, 4.392898], [6.051638, 1.5195, 4.358943]]}}], "superlattice": {"thicknesses_A": {"β-Al₀.₇₅Ga₁.₂₅O₃": 13.8, "β-AlIn₀.₅Ga₀.₅O₃": 14.3}, "atoms_held": [1, 4, 7, 10, 13, 16, 19, 21, 23, 25, 26, 28, 31, 34, 37, 39, 41, 44, 46, 48, 51, 53, 54, 56, 58, 60, 63, 66, 69, 72, 75, 78, 80, 82, 85, 88, 91, 93, 95, 98], "structure_before_relaxing_A": {"symbols": ["O", "O", "O", "O", "O", "O", "O", "O", "O", "O", "O", "O", "O", "O", "O", "O", "O", "O", "O", "O", "O", "O", "O", "O", "O", "O", "O", "O", "O", "O", "Al", "Al", "Al", "Al", "Al", "Al", "Al", "Al", "Ga", "Ga", "Ga", "Ga", "Ga", "Ga", "Ga", "Ga", "Ga", "Ga", "Ga", "Ga", "O", "O", "O", "O", "O", "O", "O", "O", "O", "O", "O", "O", "O", "O", "O", "O", "O", "O", "O", "O", "O", "O", "O", "O", "O", "O", "O", "O", "O", "O", "In", "In", "Al", "Al", "In", "In", "In", "Al", "Al", "Al", "Al", "Al", "Ga", "Ga", "Al", "Al", "Al", "Ga", "Ga", "Ga"], "cell": [[12.254, 0.0, 0.0], [0.0, 3.039, 0.0], [5.510265, 0.0, 28.134652]], "positions": [[1.825313, 0.0, 0.659228], [12.656021, 0.0, 6.178423], [11.232729, 0.0, 11.697618], [7.900598, 1.5195, 0.622212], [6.477306, 1.5195, 6.141407], [5.054014, 1.5195, 11.660602], [5.755457, 0.0, 1.426624], [4.332165, 0.0, 6.945819], [2.908873, 0.0, 12.465014], [11.926111, 1.5195, 1.457805], [10.502819, 1.5195, 6.977], [9.079527, 1.5195, 12.496195], [9.458773, 0.0, 2.363012], [8.035481, 0.0, 7.882207], [6.612189, 0.0, 13.401402], [3.350921, 1.5195, 2.402538], [1.927629, 1.5195, 7.921733], [12.758337, 1.5195, 13.440928], [1.378149, 0.0, 3.118482], [12.208857, 0.0, 8.637677], [7.427922, 1.5195, 3.07997], [6.00463, 1.5195, 8.599165], [5.038963, 0.0, 4.065921], [3.615671, 0.0, 9.585116], [11.249039, 1.5195, 4.092087], [9.825747, 1.5195, 9.611282], [8.993868, 0.0, 4.934544], [7.570576, 0.0, 10.453739], [2.890735, 1.5195, 4.872104], [13.721443, 1.5195, 10.391299], [7.610368, 0.0, 1.720552], [6.187076, 0.0, 7.239747], [4.763784, 0.0, 12.758942], [1.530767, 1.5195, 1.757327], [12.361475, 1.5195, 7.276522], [10.938183, 1.5195, 12.795717], [3.196679, 0.0, 3.770167], [14.027387, 0.0, 9.289362], [9.319588, 1.5195, 3.781582], [7.896296, 1.5195, 9.300777], [10.911313, 0.0, 1.178466], [9.488021, 0.0, 6.697661], [8.064729, 0.0, 12.216856], [4.745164, 1.5195, 1.137482], [3.321872, 1.5195, 6.656677], [14.15258, 1.5195, 12.175872], [12.253712, 0.0, 4.392898], [10.83042, 0.0, 9.912093], [6.051638, 1.5195, 4.358943], [4.628346, 1.5195, 9.878138], [9.722591, 0.0, 17.228773], [8.448389, 0.0, 22.963439], [3.977837, 1.5195, 17.243472], [14.957635, 1.5195, 22.978138], [13.702525, 0.0, 18.130059], [12.428323, 0.0, 23.864725], [7.617776, 1.5195, 18.096238], [6.343574, 1.5195, 23.830904], [5.604981, 0.0, 19.283486], [16.584779, 0.0, 25.018152], [11.303829, 1.5195, 18.950895], [10.029627, 1.5195, 24.685561], [10.512357, 0.0, 14.047154], [9.238155, 0.0, 19.78182], [7.963953, 0.0, 25.516486], [4.813509, 1.5195, 14.379745], [15.793307, 1.5195, 20.114411], [14.519105, 1.5195, 25.849077], [14.668813, 0.0, 15.200582], [13.394611, 0.0, 20.935248], [12.120409, 0.0, 26.669914], [8.499562, 1.5195, 15.234403], [7.22536, 1.5195, 20.969069], [5.951158, 1.5195, 26.703735], [6.394746, 0.0, 16.101868], [5.120544, 0.0, 21.836534], [16.100342, 0.0, 27.5712], [12.1395, 1.5195, 16.087168], [10.865298, 1.5195, 21.821834], [9.591096, 1.5195, 27.5565], [15.803739, 0.0, 18.585597], [14.529537, 0.0, 24.320263], [9.435867, 1.5195, 18.353612], [8.161665, 1.5195, 24.088278], [12.567598, 0.0, 14.745043], [11.293396, 0.0, 20.479709], [10.019194, 0.0, 26.214375], [6.68147, 1.5195, 14.977028], [5.407268, 1.5195, 20.711694], [16.387066, 1.5195, 26.44636], [6.747159, 0.0, 17.861922], [5.472957, 0.0, 23.596588], [12.726929, 1.5195, 17.782248], [11.452727, 1.5195, 23.516914], [9.370178, 0.0, 15.468719], [8.095976, 0.0, 21.203385], [6.821774, 0.0, 26.938051], [3.390409, 1.5195, 15.548392], [14.370207, 1.5195, 21.283058], [13.096005, 1.5195, 27.017724]]}, "structure_after_relaxing_A": {"symbols": ["O", "O", "O", "O", "O", "O", "O", "O", "O", "O", "O", "O", "O", "O", "O", "O", "O", "O", "O", "O", "O", "O", "O", "O", "O", "O", "O", "O", "O", "O", "Al", "Al", "Al", "Al", "Al", "Al", "Al", "Al", "Ga", "Ga", "Ga", "Ga", "Ga", "Ga", "Ga", "Ga", "Ga", "Ga", "Ga", "Ga", "O", "O", "O", "O", "O", "O", "O", "O", "O", "O", "O", "O", "O", "O", "O", "O", "O", "O", "O", "O", "O", "O", "O", "O", "O", "O", "O", "O", "O", "O", "In", "In", "Al", "Al", "In", "In", "In", "Al", "Al", "Al", "Al", "Al", "Ga", "Ga", "Al", "Al", "Al", "Ga", "Ga", "Ga"], "cell": [[12.254, 0.0, 0.0], [0.0, 3.039, 0.0], [5.510265, 0.0, 28.134652]], "positions": [[1.736807, 0.0, 0.545801], [12.656021, 0.0, 6.178423], [11.168568, -0.0, 11.693584], [7.962099, 1.5195, 0.688411], [6.477306, 1.5195, 6.141407], [5.099041, 1.5195, 11.701616], [5.799699, 0.0, 1.416818], [4.332165, 0.0, 6.945819], [2.983249, -0.0, 12.559041], [11.897939, 1.5195, 1.472547], [10.502819, 1.5195, 6.977], [9.020074, 1.5195, 12.446173], [9.480051, -0.0, 2.374317], [8.035481, 0.0, 7.882207], [6.694652, -0.0, 13.520383], [3.326141, 1.5195, 2.391304], [1.927629, 1.5195, 7.921733], [12.75792, 1.5195, 13.286386], [1.366294, 0.0, 3.092019], [12.208857, 0.0, 8.637677], [7.438156, 1.5195, 3.101899], [6.00463, 1.5195, 8.599165], [5.033134, 0.0, 4.042273], [3.615671, 0.0, 9.585116], [11.25149, 1.5195, 4.116858], [9.825747, 1.5195, 9.611282], [8.993868, 0.0, 4.934544], [7.536879, -0.0, 10.446382], [2.890735, 1.5195, 4.872104], [13.756737, 1.5195, 10.396792], [7.643674, -0.0, 1.776873], [6.187076, 0.0, 7.239747], [4.881631, -0.0, 12.841766], [1.507297, 1.5195, 1.672966], [12.361475, 1.5195, 7.276522], [10.837273, 1.5195, 12.772842], [3.164109, -0.0, 3.759734], [14.027387, 0.0, 9.289362], [9.347436, 1.5195, 3.789574], [7.896296, 1.5195, 9.300777], [10.909696, 0.0, 1.136354], [9.488021, 0.0, 6.697661], [8.026919, -0.0, 12.215821], [4.766336, 1.5195, 1.207416], [3.321872, 1.5195, 6.656677], [14.254091, 1.5195, 12.152551], [12.253712, 0.0, 4.392898], [10.82084, 0.0, 9.906929], [6.051638, 1.5195, 4.358943], [4.646232, 1.5195, 9.902554], [9.700774, -0.0, 17.222433], [8.448389, 0.0, 22.963439], [4.042103, 1.5195, 17.245681], [14.957635, 1.5195, 22.978138], [13.702525, 0.0, 18.130059], [12.428826, 0.0, 23.827313], [7.617776, 1.5195, 18.096238], [6.347867, 1.5195, 23.846043], [5.604981, 0.0, 19.283486], [16.579327, 0.0, 24.998476], [11.303829, 1.5195, 18.950895], [10.040522, 1.5195, 24.709125], [10.592753, -0.0, 14.1351], [9.238155, 0.0, 19.78182], [7.982447, -0.0, 25.533904], [4.784407, 1.5195, 14.20417], [15.793307, 1.5195, 20.114411], [14.511142, 1.5195, 25.844867], [14.734814, -0.0, 15.305511], [13.394611, 0.0, 20.935248], [12.163473, 0.0, 26.61864], [8.453773, 1.5195, 15.183255], [7.22536, 1.5195, 20.969069], [5.945141, 1.5195, 26.715327], [6.344583, -0.0, 16.079638], [5.120544, 0.0, 21.836534], [16.057694, 0.0, 27.475815], [12.140513, 1.5195, 16.113045], [10.865298, 1.5195, 21.821834], [9.668582, 1.5195, 27.629938], [15.803739, 0.0, 18.585597], [14.497363, -0.0, 24.318215], [9.435867, 1.5195, 18.353612], [8.180078, 1.5195, 24.097974], [12.678, -0.0, 14.815037], [11.293396, 0.0, 20.479709], [10.041361, -0.0, 26.267873], [6.599114, 1.5195, 14.942836], [5.407268, 1.5195, 20.711694], [16.387504, 1.5195, 26.368755], [6.731255, -0.0, 17.85465], [5.472957, 0.0, 23.596588], [12.735351, 1.5195, 17.797901], [11.452727, 1.5195, 23.516914], [9.353153, -0.0, 15.473438], [8.095976, 0.0, 21.203385], [6.832836, 0.0, 26.934837], [3.488897, 1.5195, 15.522266], [14.370207, 1.5195, 21.283058], [13.102783, 1.5195, 27.057266]]}}, "run_times": ["r²SCAN relaxation of a strained layer in the DFT code, 2 runs (20 atoms): 36 to 44 s each on 16 vCPUs (AMD EPYC).", "r²SCAN bands and permittivity of a strained layer in the DFT code, 2 runs (20 atoms): 65 to 68 s each on 16 vCPUs (AMD EPYC).", "r²SCAN, HSE06, dielectric-dependent hybrid and spin–orbit levels of a strained layer in the DFT code, 2 runs (20 atoms): 65 to 93 s each on 16 vCPUs (AMD EPYC, Intel Xeon).", "r²SCAN relaxation of the superlattice (100 atoms): 109 s on 16 vCPUs (Intel Xeon)."]}